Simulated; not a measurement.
{"formula": "Y3CuSe2", "space_group": "C2/m", "property": "Bader charges", "method": {"name": "r²SCAN, with Bader's analysis of the density", "program": "our DFT code", "known_error": "In our tests on over 100 crystals, our DFT code's and VASP's mean charges of an element differed by 0.01 e in the median, and by about 0.3 e at most, in perchlorates, where our DFT code's match a calculation with all the electrons."}, "notes": ["A Bader charge is not an oxidation state: in a salt it's usually smaller, and in an alloy it also counts how the atoms share the space.", "Our own script averages the atoms' charges, and gives any maximum of the density on a bond between two like atoms of a non-metal or metalloid to those atoms.", "Electrons between the atoms, as in an electride, count as an atom's unless the density has a maximum there."], "values": {"mean_charges_e": {"Y": 1.69, "Cu": -1.92, "Se": -1.57}, "mean_basin_volumes_Å3": {"Y": 16.5, "Cu": 30.6, "Se": 31.6}}, "structure": {"cell": {"a": 6.933, "b": 12.089, "c": 7.224, "beta": 108.91}, "sites": [["Y", "4i", 0.2602, 0, 0.759], ["Y", "8j", 0.2491, 0.3299, 0.7588], ["Cu", "4g", 0, 0.332, 0], ["Se", "2a", 0, 0, 0], ["Se", "2d", 0, 0.5, 0.5], ["Se", "4h", 0, 0.1617, 0.5]], "relaxed_in": "r²SCAN", "starting_structure": "a calculated one from the Alexandria database"}, "ground_state": {"method": "r²SCAN", "program": "our DFT code", "energy_above_hull_meV_per_atom": 51, "magnetic_order": "none"}, "run_times": {"this_property": ["Our DFT code, r²SCAN single point with Bader charges (12 atoms, 288 k-points): 20 s on 16 vCPUs (AMD EPYC)."]}}